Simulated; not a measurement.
{"formula": "Ag2CuPSe4", "space_group": "I-4", "property": "band gap under pressure", "method": {"name": "r²SCAN, from cells of slightly less and more volume with the shape and atoms relaxed, at 0 K", "program": "dft", "known_error": "In our tests of r²SCAN on nine mostly stiff crystals without moments, the gap's dE/d ln V was on average 1.0 eV from the measured one and its dE/dP 7 meV per GPa, though a soft crystal's error per GPa can be many times that."}, "notes": ["The remaining notes are on the crystal's structure and ground state.", "r²SCAN puts Cu's and Ag's filled d levels too high, so such a compound's gap is typically 0.6 to 1.1 eV too narrow, and can close."], "caution": "Some of these results are doubtful; see the notes after them.", "values": {"gap_slope_with_pressure_meV_per_GPa": 40.4, "gap_slope_with_log_volume_eV": -2.32, "least_direct_gap_slope_with_log_volume_eV": -2.32, "hydrostatic_bulk_modulus_GPa": 57.5}, "structure": {"cell": {"a": 5.94, "c": 10.573}, "sites": [["Ag", "2a", 0, 0, 0], ["Ag", "2c", 0, 0.5, 0.25], ["Cu", "2b", 0, 0, 0.5], ["P", "2d", 0, 0.5, 0.75], ["Se", "8g", 0.202, 0.2647, 0.6273]], "relaxed_in": "r²SCAN", "starting_structure": "a calculated one from the Alexandria database"}, "ground_state": {"method": "r²SCAN", "program": "dft", "energy_above_hull_meV_per_atom": 10, "band_gap_eV": 0.63, "magnetic_order": "none"}, "notes_on_the_results": {"notes": ["With 2% less and more volume (steps of 0.02 in ln V), and the shape and atoms relaxed, the pressure changes by +1.20 and −1.10 GPa, which is a bulk modulus of 57.5 GPa. Each 1% of volume changes a by 0.23% and c by 0.54%.", "The r²SCAN gap changes by +48 meV when squeezed and by −45 meV when stretched, so dE/d ln V is −2.32 eV and dE/dP is 40.4 meV per GPa.", "The gap stays direct, so the least direct gap has nearly the same slope.", "Its elastic constants didn't settle whether the structure is mechanically stable, and these results are for it with its symmetry kept."]}, "run_times": {"this_property": ["r²SCAN relaxation in a fixed cell, 7 runs (8 atoms, 200 k-points): from 7 s (1 step) to 37 s (3 steps) on 16 vCPUs, summing to 1.8 min.", "r²SCAN single point with band energies, 3 runs (8 atoms, 128 k-points, bands at 44 k-points): 14 to 18 s each on 4 vCPUs (AMD EPYC), summing to 46 s.", "Together these used 32 vCPU-minutes."]}}